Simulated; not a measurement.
{"formula": "Li2SeO4·H2O", "space_group": "P2_1", "property": "second-order optical susceptibility", "method": {"name": "r²SCAN perturbation theory to third order, for the electrons at low frequency with the ions held", "program": "The DFT code, with our own scripts for the figures over directions", "known_error": "In our tests on 17 crystals with gaps over 1.5 eV in r²SCAN, a main entry was typically 15% from the one measured with infrared light and at worst 3 times it, in NaNO₂, and small entries were far rougher."}, "notes": ["The response has local fields but no excitons, and keeps r²SCAN's own gap, which is about 5.1 eV on its k-mesh, though a mesh can miss the band edges.", "d is half of χ⁽²⁾, in Voigt's notation with x along a, y along b and z normal to both. Symmetry, and Kleinman's at low frequency, gives the entries that aren't listed, and all change sign in the inverted crystal.", "A powder's d is Kurtz and Perry's root mean square over orientations, which ignores phase matching. The largest d is a size, without its sign.", "Miller's ratio is the powder's d over the cube of the mean linear susceptibility.", "The groups that contain hydrogen are held in one orientation here. In a real crystal such groups often turn or are disordered, which can average their share of the effect away.", "The remaining notes are on the crystal's structure and ground state.", "The gap in r²SCAN is typically 20 to 30% too narrow, by our tests."], "structure": {"cell": {"a": 5.568, "b": 4.955, "c": 8.501, "beta": 107.4}, "sites": [["Li", "2a", 0.058, 0, 0.3989], ["Li", "2a", 0.1823, 0.4905, 0.0023], ["H", "2a", 0.4462, 0.0901, 0.3113], ["H", "2a", 0.4775, 0.1834, 0.4863], ["Se", "2a", 0.2175, 0.9916, 0.7931], ["O", "2a", 0.0564, 0.8702, 0.6121], ["O", "2a", 0.1089, 0.8613, 0.9366], ["O", "2a", 0.1736, 0.3209, 0.7909], ["O", "2a", 0.4163, 1.0303, 0.4127], ["O", "2a", 0.4862, 0.4131, 0.1726]], "relaxed_in": "r²SCAN", "starting_structure": "a calculated one from the Materials Project"}, "values": {"powder_d_pm_per_V": 0.44, "largest_d_with_pump_and_harmonic_polarised_alike_pm_per_V": 1.02, "light_polarised_for_that_d": "along b", "d_pm_per_V": {"d22": 1.02, "d16": -0.3, "d23": -0.25, "d14": 0.06}, "refractive_indices_for_light_polarised": {"at θ = 57° from z and φ = 0° from x": 1.511, "at θ = 33° from z and φ = 180° from x": 1.529, "along b": 1.548}, "miller_ratio_pm_per_V": 0.184}, "ground_state": {"method": "r²SCAN", "program": "dft", "energy_above_hull_meV_per_atom": 6, "magnetic_order": "none"}, "run_times": {"this_property": ["r²SCAN DFPT Raman tensors and χ⁽²⁾ with their ground state (20 atoms, 24 k-points, 48-point k-mesh for the density and further k-points of its own for the field's response): 43 s on 16 vCPUs (AMD EPYC)."]}}